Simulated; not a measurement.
{"formula": "FeAl2SnO6", "space_group": "P1", "property": "refractive index and optical absorption", "method": {"name": "r²SCAN+U by independent particles, moved to HSE06's gap, without excitons, local fields, phonons or spin–orbit coupling", "program": "dft", "known_error": "We have no test on magnets, and in our tests on 54 other crystals with direct gaps over 1.2 eV, it missed the refractive index measured below the gap by 3% on average."}, "notes": ["In a magnet one shift for all transitions is crude, and those within an ion's own shell, which colour many such crystals, are missing.", "The onsets share the error of HSE06's gap. In our tests on 44 magnetic insulators of 3d metals, HSE06 missed the measured gap, mostly an edge of absorption, by 0.7 eV on average, and was usually too wide.", "The remaining notes are on the crystal's structure and ground state.", "In our tests on oxides, the gap in r²SCAN with a U missed measured ones by 0.5 eV on average, and was about as often too wide as too narrow.", "r²SCAN+U can choose the wrong magnetic order, or give one to a crystal that really has none."], "caution": "Some of these results are doubtful; see the notes after them.", "structure": {"cell": {"a": 5.034, "b": 5.062, "c": 5.322, "alpha": 117.78, "beta": 90.49, "gamma": 119.8}, "sites": [["Fe", "1a", 0, 0, 0], ["Al", "1a", 0.2206, 0.4342, 0.6487], ["Al", "1a", 0.7217, 0.4351, 0.1446], ["Sn", "1a", 0.5108, 0.0137, 0.5177], ["O", "1a", 0.0894, 0.529, 0.3589], ["O", "1a", 0.3554, 0.2827, 0.8505], ["O", "1a", 0.4416, 0.2719, 0.3512], ["O", "1a", 0.578, 0.9151, 0.8521], ["O", "1a", 0.8375, 0.9157, 0.3586], ["O", "1a", 0.9405, 0.5031, 0.8501]], "relaxed_in": "r²SCAN+U (U = 2.5 eV on Fe)", "starting_structure": "a calculated one from the Alexandria database"}, "values": {"refractive_index_at_long_wavelengths": 1.91, "electronic_permittivity": 3.65, "refractive_index_at_589_nm": 1.95, "refractive_index_at_589_nm_by_polarisation": {"at 22° from c": 1.92, "at 36° from a": 1.96, "at 16° from b": 1.98}, "birefringence_at_long_wavelengths": 0.046, "birefringence_at_589_nm": 0.056, "abbe_number": null, "onset_of_direct_absorption_at_1_per_μm_eV": 3.55, "onset_above_band_gap_eV": 1.52, "onset_of_direct_absorption_at_10_per_μm_eV": 5.09, "direct_absorption_at_589_nm_per_μm": 0.074, "efficiency_of_an_ideal_solar_cell_0.5_μm_thick_by_direct_absorption_percent": 4.1}, "ground_state": {"method": "r²SCAN+U", "program": "dft", "energy_above_hull_meV_per_atom": 80, "magnetic_order": "antiferromagnetic"}, "notes_on_the_results": {"notes": ["Every transition is moved up by 0.48 eV, which makes the least direct gap 2.04 eV, as in HSE06. That is also its band gap.", "The transition across r²SCAN+U's least direct gap is weak: its Kane energy 2|p|²/m is 0.04 eV, as a mean over polarisations. The first transition at that point whose mean Kane energy is 1 eV or more lies 2.52 eV higher.", "Direct absorption that is under 1 per μm, but can still matter in a thick piece, begins at the least direct gap of 2.04 eV.", "Some polarisation reaches 1 per μm at 3.23 eV, and at 4.17 eV all of them do, a spread of 0.94 eV. The first polarisation lies at 36° from b and the last at 23° from a, 86° apart. In between, the strongest absorption falls back to 1.7 per μm, at 4.05 eV.", "Up to 9 eV, the mean ε₂, smoothed by 0.1 eV, has peaks of 2.5 at 7.3 eV and 2.5 at 8.6 eV.", "Light of 589 nm lies above the direct gap, so the index there is the real part of a complex one, which we haven't tested and which can change fast with the wavelength. The mean index rises by 0.0259 from 656 to 486 nm, for an Abbe number of 36.7, which doesn't count, since the crystal absorbs at or near those wavelengths.", "Sunlight (AM1.5G) offers 13.8 mA/cm² above the band gap of 2.04 eV, of which a film 500 nm thick on a mirror, with no reflection at its front, absorbs 2.6. With only the radiative loss of a perfect absorber with that gap, a film's efficiency would be 4.1%."]}, "run_times": {"this_property": ["HSE06 single point with band energies, 2 runs (20 atoms, 32 k-points, bands at 1 k-point, spin-polarised): 53 to 57 s each on 16 vCPUs (AMD EPYC).", "PBEsol+U single point, 2 runs (20 atoms, 18 k-points, spin-polarised): 11 to 15 s each on 4 vCPUs (AMD EPYC).", "PBEsol+U search for the lowest filling of the orbitals (20 atoms, 18 k-points, spin-polarised, light settings): 49 s on 4 vCPUs (AMD EPYC).", "r²SCAN+U single point with independent-particle optics (20 atoms, 240 k-points, 131 bands, k·p interpolation between the k-points, spin-polarised): 2.1 min on 16 vCPUs (AMD EPYC).", "r²SCAN+U single point with independent-particle optics (20 atoms, 240 k-points, 1 k-point for the optics, 37 empty bands, spin-polarised): 95 s on 16 vCPUs (AMD EPYC).", "Together these used 94 vCPU-minutes."]}}